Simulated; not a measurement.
{"formula": "Ag2PS5", "space_group": "Cm", "property": "electric field gradients and quadrupole couplings", "method": {"name": "r²SCAN+rVV10", "program": "dft", "known_error": "In our tests on 74 crystals, 83 quadrupole couplings of various elements lay typically 10% from the measured ones, and within 25% four times in five, though small ones can be far off."}, "notes": ["The gradients are for atoms at rest. Vzz is the tensor's principal value of largest size. A coupling is the size of eQVzz/h, for the isotope's tabulated quadrupole moment Q (Stone, IAEA, INDC(NDS)-0833, 2021). A site's number counts its element's sites in the structure's order."], "caution": "Some of these results are doubtful; see the notes after them.", "structure": {"cell": {"a": 7.622, "b": 9.842, "c": 5.519, "beta": 122.11}, "sites": [["Ag", "4b", 0, 0.2363, 0], ["P", "2a", 0.2551, 0, 0.6144], ["S", "2a", -0.1034, 0, 0.7905], ["S", "2a", 0.4312, 0, 0.0421], ["S", "2a", 0.9248, 0, 0.4476], ["S", "4b", 0.3099, 0.18, 0.4817]], "relaxed_in": "r²SCAN+rVV10", "starting_structure": "a calculated one from the Alexandria database"}, "values": {"sites": {"Ag": {"Vzz_1e21_V_per_m2": 11.5, "asymmetry": 0.33}, "P": {"Vzz_1e21_V_per_m2": 1.16, "asymmetry": 0.44}, "S1": {"Vzz_1e21_V_per_m2": 22.2, "asymmetry": 0.85, "Vzz_axis": "towards a neighbouring S", "isotope": "33S", "quadrupole_coupling_size_MHz": 37.3, "highest_NQR_line_MHz": 20.8}, "S2": {"Vzz_1e21_V_per_m2": 15.1, "asymmetry": 0.88, "Vzz_axis": "towards a neighbouring P", "isotope": "33S", "quadrupole_coupling_size_MHz": 25.4, "highest_NQR_line_MHz": 14.2}, "S3": {"Vzz_1e21_V_per_m2": -22.8, "asymmetry": 0.66, "Vzz_axis": "along b", "isotope": "33S", "quadrupole_coupling_size_MHz": 38.3, "highest_NQR_line_MHz": 20.5}, "S4": {"Vzz_1e21_V_per_m2": -15.3, "asymmetry": 0.99, "isotope": "33S", "quadrupole_coupling_size_MHz": 25.7, "highest_NQR_line_MHz": 14.8}}}, "ground_state": {"method": "r²SCAN+rVV10", "program": "dft", "energy_above_hull_meV_per_atom": 106, "magnetic_order": "none"}, "notes_on_the_results": {"notes": ["By Löwdin's projections, S1's p orbital along the axis of Vzz holds 1.05 electrons, and the two across it 1.70 each on average; S3's p orbital along the axis of Vzz holds 1.81 electrons, and the two across it 1.21 each on average; S4's p orbital along the axis of Vzz holds 1.79 electrons, and the two across it 1.40 each on average. These counts move charge from anions to cations, so they compare only between sites with like neighbours, and to about 0.03 electron. In our tests such counts followed large changes of a gradient, but not always those of about 10%.", "At Ag and P, a coarser mesh of k-points may change the gradient by up to a quarter, or by 0.04 × 10²¹ V/m² where it is small.", "Where the asymmetry is near 1, Vzz's sign and axis say little.", "The remaining notes are on the crystal's structure and ground state.", "The crystal's relaxation moved far from the starting structure."]}, "run_times": {"this_property": ["r²SCAN+rVV10 single point with electric field gradients, 2 runs (8 atoms): 24 s (1,200 k-points) and 37 s (2,535 k-points) on 16 vCPUs (AMD EPYC).", "r²SCAN+rVV10 single point (8 atoms, 480 k-points): 19 s on 16 vCPUs (AMD EPYC).", "Together these used 21 vCPU-minutes."]}}